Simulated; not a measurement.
{"material": "amorphous In₆₂Sn₃₈ oxide", "family": "amorphous oxide semiconductors", "design": {"base": "Sn", "second": "In", "second_percent": 62, "third": null, "third_percent": 0, "fourth": null, "fourth_percent": 0}, "nominal_atomic_percent": {"In": 23.05, "O": 62.83, "Sn": 14.13}, "method": "One cell of this glass, which learned potentials quenched from the melt and DFT then relaxed. One cell's values scatter about the glass's. Springs kept the hot anions from pairing. So fast a quench leaves more disorder than a real glass has, and the composition may really crystallise or unmix. VASP then calculated the cells in r²SCAN+rVV10 at one k-point, without spin. A learned potential proposes how the ions follow a strain or a field, and directions in which it slides are pinned. That can leave one cell's modulus a fifth too high. The moduli are Voigt's averages, an upper bound. Neighbours are counted within 1.32 times the cation's usual distance to its three nearest anions, and their means are over the cations. The mean bond length averages each kind of bond's median. The formation energy is from the elements' crystals and molecules, with no correction. The electrons' responses are plain r²SCAN's. The spectrum is of independent electrons on a finer mesh, with the empty bands raised by HSE06's shift. Tauc's line is fitted where α is 30,000 to 200,000 per cm, and no gap is given where it ends well below the cells' lowest transitions. The index is at 633 nm, from ε∞ in a finite field, with that spectrum's dispersion.", "check_against_measurements": {"summary": "Against measurements on dense films and bulk glasses of oxides and oxynitrides, this method's mean error, and its root-mean-square error in a change, were: density 1% low and 5% (45 cases); Young's modulus 18% low and 21% (29 cases); index 1% high and 3% (34 cases); dielectric constant κ 3% low and 37% (76 cases); Tauc gap 13% low and 23% (31 cases, and 1 with no value). Over amorphous materials of all sorts, they were 1% high and 2% for 50 bond lengths, and 1% high and 13% for 53 coordination numbers. No formation energy or thermal conductivity was compared.", "properties": {"density": {"bar": "met", "least_change_taken_as_resolved": "12%"}, "Young's modulus": {"bar": "missed, with an error in a change of 21% (23% among films), against a bar of 11% and 64% for predicting no change", "least_change_taken_as_resolved": "26%"}, "refractive index": {"bar": "missed, with an error in a change of 4.1% among films, against a bar of 3.5% and 19% for predicting no change", "least_change_taken_as_resolved": "7%"}, "dielectric constant κ": {"bar": "missed, with an error in a change of 37% (45% among films), against a bar of 15% and 90% for predicting no change", "least_change_taken_as_resolved": "57%"}, "mean bond length": {"bar": "missed, with an error in a change of 2.7% among films, against a bar of 2% and 22% for predicting no change", "least_change_taken_as_resolved": "4%"}, "mean coordination number": {"bar": "missed, with an error in a change of 13% (15% among films), against a bar of 10% and 69% for predicting no change", "least_change_taken_as_resolved": "17%"}}}, "atoms_in_the_cell": {"In": 24, "O": 64, "Sn": 14}, "density_g_per_cm3": 6.612, "youngs_modulus_gpa": 117.324, "mean_coordination": 5.711, "mean_bond_length_angstrom": 2.117, "formation_energy_ev_per_atom": -1.764, "bulk_modulus_gpa": 110.655, "shear_modulus_gpa": 44.331, "failures": [], "structure_from_the_learned_potential": {"cubic_cell_side_angstrom": 11.101, "positions_angstrom": {"In": [[10.375, 7.788, 4.799], [8.049, 10.015, 4.538], [1.717, 6.508, 3.275], [0.386, 2.471, 8.898], [6.788, 6.257, 3.896], [2.393, 8.263, 0.009], [5.717, 0.727, 3.665], [5.619, 2.692, 0.931], [2.407, 10.913, 9.112], [0.387, 1.568, 3.548], [1.822, 5.308, 9.363], [1.192, 4.56, 6.244], [8.587, 8.832, 7.54], [9.768, 11.085, 9.563], [7.567, 2.764, 9.529], [9.271, 5.613, 8.013], [7.626, 8.805, 10.612], [6.389, 3.984, 6.376], [0.606, 3.814, 1.246], [6.268, 6.09, 8.871], [3.223, 3.661, 3.463], [4.346, 5.904, 1.105], [5.106, 11.012, 10.46], [4.998, 8.892, 2.191]], "O": [[3.145, 7.624, 1.86], [5.748, 9.223, 0.253], [8.976, 10.334, 0.407], [3.591, 10.193, 3.107], [9.358, 1.901, 10.351], [7.981, 7.457, 8.988], [5.423, 5.301, 5.112], [10.627, 3.431, 2.962], [2.02, 6.355, 7.41], [10.233, 7.255, 7.047], [10.818, 6.439, 2.482], [6.971, 1.729, 2.405], [7.402, 5.618, 7.125], [7.618, 3.327, 0.571], [1.42, 9.293, 6.513], [2.8, 5.425, 4.909], [9.821, 0.851, 2.256], [1.621, 0.209, 4.891], [1.194, 8.31, 4.064], [9.683, 9.612, 5.835], [7.428, 2.55, 7.47], [7.944, 10.19, 9.008], [4.779, 4.135, 2.106], [5.496, 3.45, 9.949], [3.64, 1.421, 9.758], [8.11, 4.82, 9.573], [6.39, 9.917, 3.334], [0.654, 0.657, 9.937], [2.254, 3.639, 8.059], [4.587, 2.322, 6.828], [1.71, 0.952, 7.395], [10.648, 9.666, 8.257], [2.213, 4.931, 2.073], [3.144, 6.348, 10.529], [4.611, 0.917, 1.394], [6.937, 9.093, 6.209], [9.984, 1.186, 7.633], [2.148, 8.829, 9.142], [10.772, 4.149, 7.717], [1.242, 3.634, 10.448], [9.458, 9.076, 3.246], [0.309, 8.655, 0.634], [10.286, 1.065, 5.133], [8.599, 7.282, 0.615], [8.656, 6.605, 4.642], [8.501, 3.701, 5.149], [4.066, 10.684, 5.794], [3.035, 10.276, 0.116], [0.211, 6.727, 9.656], [4.545, 10.305, 8.544], [1.008, 10.786, 2.396], [0.061, 5.649, 4.867], [7.96, 5.1, 2.559], [3.995, 8.128, 5.455], [7.372, 0.784, 5.168], [4.151, 1.918, 4.178], [1.95, 2.182, 2.177], [10.041, 4.935, 0.397], [6.134, 6.035, 10.99], [4.974, 7.438, 7.755], [1.801, 2.885, 5.059], [5.622, 6.992, 2.478], [6.782, 1.104, 10.733], [4.747, 4.847, 7.754]], "Sn": [[3.066, 1.424, 5.852], [7.952, 5.289, 0.514], [3.998, 6.265, 6.371], [8.351, 1.372, 1.02], [8.746, 1.931, 6.073], [2.737, 0.364, 1.707], [2.613, 9.515, 4.792], [10.401, 10.021, 1.811], [10.533, 6.862, 0.521], [0.116, 10.927, 6.528], [5.09, 9.294, 6.936], [0.772, 8.006, 7.997], [9.574, 4.922, 3.787], [4.093, 3.003, 8.624]]}}, "structure_relaxed_by_dft": {"cubic_cell_side_angstrom": 11.097, "positions_angstrom": {"In": [[10.377, 7.789, 4.804], [8.046, 10.01, 4.534], [1.726, 6.515, 3.268], [0.387, 2.465, 8.894], [6.79, 6.248, 3.912], [2.395, 8.257, 0.003], [5.713, 0.733, 3.668], [5.621, 2.696, 0.936], [2.402, 10.906, 9.114], [0.387, 1.57, 3.549], [1.833, 5.308, 9.356], [1.186, 4.556, 6.236], [8.584, 8.82, 7.538], [9.759, 11.078, 9.564], [7.573, 2.771, 9.526], [9.237, 5.582, 7.959], [7.615, 8.792, 10.604], [6.335, 3.951, 6.372], [0.615, 3.801, 1.238], [6.248, 6.083, 8.875], [3.224, 3.667, 3.464], [4.356, 5.904, 1.117], [5.114, 11.014, 10.45], [4.998, 8.89, 2.193]], "O": [[3.146, 7.63, 1.855], [5.748, 9.229, 0.256], [8.968, 10.324, 0.41], [3.593, 10.197, 3.109], [9.372, 1.907, 10.358], [7.953, 7.449, 8.975], [5.399, 5.293, 5.106], [10.632, 3.433, 2.96], [2.017, 6.357, 7.401], [10.22, 7.241, 7.053], [10.824, 6.44, 2.48], [6.979, 1.719, 2.411], [7.358, 5.584, 7.112], [7.623, 3.329, 0.581], [1.404, 9.281, 6.502], [2.792, 5.423, 4.903], [9.82, 0.854, 2.259], [1.617, 0.209, 4.885], [1.191, 8.316, 4.05], [9.677, 9.616, 5.836], [7.42, 2.546, 7.47], [7.934, 10.183, 8.998], [4.785, 4.133, 2.116], [5.49, 3.46, 9.948], [3.637, 1.424, 9.753], [8.121, 4.819, 9.565], [6.395, 9.922, 3.323], [0.653, 0.652, 9.941], [2.24, 3.627, 8.045], [4.589, 2.328, 6.831], [1.703, 0.948, 7.394], [10.646, 9.657, 8.264], [2.213, 4.932, 2.068], [3.16, 6.335, 10.527], [4.616, 0.917, 1.397], [6.934, 9.089, 6.201], [9.97, 1.181, 7.638], [2.155, 8.822, 9.133], [10.751, 4.129, 7.695], [1.253, 3.631, 10.436], [9.461, 9.072, 3.249], [0.312, 8.657, 0.634], [10.281, 1.067, 5.135], [8.61, 7.283, 0.601], [8.657, 6.609, 4.654], [8.526, 3.706, 5.155], [4.065, 10.686, 5.796], [3.036, 10.272, 0.113], [0.24, 6.733, 9.667], [4.545, 10.3, 8.542], [1.009, 10.784, 2.388], [0.063, 5.656, 4.867], [7.97, 5.112, 2.561], [3.987, 8.127, 5.447], [7.37, 0.787, 5.17], [4.152, 1.928, 4.185], [1.959, 2.185, 2.173], [10.047, 4.931, 0.399], [6.137, 6.036, 10.999], [4.976, 7.44, 7.742], [1.793, 2.881, 5.055], [5.619, 6.991, 2.5], [6.792, 1.105, 10.727], [4.711, 4.853, 7.76]], "Sn": [[3.061, 1.424, 5.849], [7.96, 5.291, 0.512], [3.984, 6.268, 6.364], [8.354, 1.376, 1.02], [8.743, 1.935, 6.074], [2.741, 0.363, 1.704], [2.609, 9.513, 4.787], [10.396, 10.018, 1.811], [10.542, 6.858, 0.524], [0.111, 10.923, 6.527], [5.093, 9.297, 6.931], [0.768, 8.0, 7.998], [9.58, 4.925, 3.787], [4.082, 3.009, 8.63]]}}, "run_times": ["melt and quench on the learned potential PET-MAD-S 1.6 (with VASP's single points, to correct its pressure), 6 runs (97 to 102 atoms): 2,914 to 6,738 s each on 16 vCPUs (AMD EPYC).", "r²SCAN+rVV10 relaxation in VASP, 6 runs (97 to 102 atoms): 578 to 2,314 s each on 16 vCPUs (AMD EPYC).", "r²SCAN response to a field in VASP, 4 runs (97 to 102 atoms): 1,902 to 4,080 s each on 16 vCPUs (AMD EPYC, Intel Xeon).", "r²SCAN+rVV10 force constants in VASP, 4 runs (97 to 102 atoms): 699 to 1,230 s each on 16 vCPUs (AMD EPYC).", "r²SCAN+rVV10 elastic constants in VASP, 6 runs (97 to 102 atoms): 1,122 to 2,299 s each on 16 vCPUs (AMD EPYC, Intel Xeon).", "HSE06 levels in VASP, 4 runs (97 to 102 atoms): 212 to 352 s each on 16 vCPUs (AMD EPYC, Intel Xeon).", "r²SCAN optical spectrum in VASP, 4 runs (97 to 102 atoms): 1,245 to 2,155 s each on 16 vCPUs (AMD EPYC, Intel Xeon)."]}